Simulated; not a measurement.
{"formula": "LaMgN3", "space_group": "P-1", "property": "optical response and colour of a metal", "method": {"name": "r²SCAN", "program": "dft", "known_error": "In our tests on 21 metals, its reflectance near 633 nm missed the measured one by 4 percentage points in the median, but by 19 to 28 in copper, TiN and AuAl₂, and in an earlier test by 38 in VN."}, "notes": ["The spectrum is that of independent particles, without local fields or spin–orbit coupling. The free electrons' damping isn't calculated, but taken as 0.1 eV. The transitions between bands are smeared by 0.1 eV, and their lifetimes, which would smooth peaks and dips, are left out.", "A reflectance is a flat surface's at normal incidence, and the colour is that of its mirror reflection in daylight. They and ε are means over polarisations. The film is free-standing and has that mean ε, and the sunlight is AM1.5G. The sphere is far smaller than the wavelength, and a value for a range is a mean over photon energy. The dip is the lowest clear local minimum from 390 to 750 nm, and its place is only rough.", "The lowest plasmon is taken as the first energy at which ε₁ rises through zero with an ε₂ under 2, or under 5 if that zero is sharp. The strongest peak of energy loss can lie far higher."], "caution": "Some of these results are doubtful; see the notes after them.", "values": {"unscreened_plasma_energy_of_free_electrons_eV": 2.56, "least_unscreened_plasma_energy_over_polarisations_eV": 0.65, "polarisation_of_plasmon_and_onset": "in the direction in which the crystal conducts best", "lowest_plasmon_eV": 1.87, "interband_onset_eV": null, "width_of_clear_window_above_plasmon_eV": 0.25, "reflectance_percent": {"450 nm": 24, "550 nm": 16, "633 nm": 17, "650 nm": 21}, "permittivity_at_633_nm": {"ε1": 3.5, "ε2": 1.5}, "dip_in_reflectance": {"wavelength_nm": 600, "reflectance_percent": 14}, "interband_ε2": {"0.5 eV": 23, "0.75 eV": 16, "1 eV": 9.2, "1.25 eV": 4.1, "1.5 eV": 2.7, "2 eV": 1.4, "3 eV": 5.8, "5 eV": 4.7}, "colour_CIELAB": {"L*": 48, "a*": 2, "b*": -12, "C*": 12}, "sunlight_absorbed_by_an_opaque_piece_percent": 62, "daylight_through_a_10_nm_film_percent": 77, "width_of_hyperbolic_range_eV": 1.18, "absorption_of_a_small_sphere_in_water_um2_per_um3": {"400 to 700 nm": 12, "700 to 1350 nm": 19}, "mean_interband_ε2_from_800_to_2500_nm": 9.9}, "structure": {"cell": {"a": 3.646, "b": 5.653, "c": 6.787, "alpha": 80.2, "beta": 81.98, "gamma": 89.41}, "sites": [["La", "2i", 0.1725, 0.0414, 0.2329], ["Mg", "2i", 0.292, 0.4468, 0.8397], ["N", "2i", 0.2368, 0.727, 0.0287], ["N", "2i", 0.3575, 0.2252, 0.568], ["N", "2i", 0.3785, 0.7448, 0.568]], "relaxed_in": "r²SCAN", "starting_structure": "a calculated one from the Alexandria database"}, "ground_state": {"method": "r²SCAN", "program": "dft", "energy_above_hull_meV_per_atom": 107, "magnetic_order": "none"}, "notes_on_the_results": {"notes": ["The free electrons' plasma energy is 2.56 eV (4.3 along a, 0.9 at 21° from c and 0.7 at 29° from b). The plasmon is given for light polarised in the direction in which the crystal conducts best. With the transitions between bands, the lowest plasmon lies at 1.87 eV, where that polarisation's ε₁ rises through zero and ε₂, with the free electrons' part, is 1.2.", "Up to 8 eV, the mean ε₂ of the transitions between bands has local peaks of 6.0 at 3.0 eV, 5.9 at 4.4 eV and 5.3 at 7.0 eV. For light polarised in the direction in which the crystal conducts best, the ε₂ of the transitions between bands is already over 1 at 0.3 eV, the lowest energy that is looked at, so no onset is given. But it falls under 1 higher up. Counting only energies below 5 eV, it stays there longest from 1.81 eV, and that stretch ends at 2.12 eV. It stays under 1 from the plasmon up to 2.12 eV, which is a clear window of 0.25 eV.", "At 633 nm, by axis, ε is 0.05 + 1.9i at 3° from b, 0.73 + 1.0i at 6° from a and 9.7 + 1.6i nearly perpendicular to the ab plane. Depending on the polarisation, the reflectance runs from 6 to 27%, a contrast of 21 points.", "Between 0.5 and 5 eV, a small sphere of it in water absorbs with its most prominent peak at 1.56 eV, where its cross-section for each volume is 43 μm² per μm³ and ε is −3.2 + 1.7i for the polarisation that absorbs most. The sphere's plasmon needs ε₁ near −3.5 and a small ε₂.", "From 0.52 eV to 1.70 eV the crystal is hyperbolic: ε₁ is negative for one polarisation and positive for another, and in both larger in size than ε₂. The loss matters least at 0.85 eV, where ε is −22 + 9.5i at 10° from a and 7.0 + 3.1i nearly perpendicular to the ab plane. Its lower end is set by the positive ε₁, and just beyond it ε is 7.5 + 7.9i at 26° from c. Its upper end is set by the negative ε₁, and just beyond it ε is −1.4 + 1.5i at 6° from a.", "Its free electrons move almost only along one direction. Such a metal often opens a gap by a Peierls distortion, which needs a larger cell or less symmetry than the relaxation allows. r²SCAN misplaces the f levels of La, so the transitions from or to them are unreliable."]}, "run_times": {"this_property": ["r²SCAN single point with independent-particle optics (10 atoms, 480 k-points, 104 bands, k·p interpolation between the k-points): 50 s on 16 vCPUs (AMD EPYC)."]}}